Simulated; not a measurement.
{"formula": "Zr8Bi", "space_group": "I4/mmm", "property": "orbital make-up of the electronic states", "method": {"name": "r²SCAN, with Löwdin's projections of the states", "program": "our DFT code", "known_error": "In our tests on 61 crystals, our DFT code and VASP agreed within 0.05 eV on a centre and 1 point on a share nine times in ten, but another choice of orbitals often changes a share by 10 to 60% of itself, and typically moves a centre by 0.1 eV, or by 0.3 for an early metal's d and 0.7 for a metal's p."}, "notes": ["Our DFT code projects the states on free atoms' orbitals, made orthogonal by Löwdin's method, and our own script averages over energy, so counts and shares are approximate.", "A shell's centre is the mean energy of the middle 80% of its filled states, over all its element's atoms, and its marks are the means around their 10% and 90% points. Its count includes its share of the bonds, so a formally empty shell has one too.", "Energies are from the Fermi level, and states are counted down to −17 eV. A shell may have gaps between its marks, so its centre is a mean and needn't be a level. Weight in a distant band can pull a mark far out, and the centre too.", "Densities of states are of both spins, and are converged to about 5%, except beside narrow peaks and in dips. Those at the Fermi level are averaged over about 0.1 eV, so beside a steep edge they take in its tail.", "The rest of the states lies in shells that aren't named, such as most elements' outer s, or in no orbital, as between the atoms. Most metals' empty p shells aren't projected on, so their neighbours' counts and shares take in part of that weight.", "These states are calculated without spin–orbit coupling, which would split Bi 6p."], "values": {"filled_shells": {"Zr 4d": {"electrons_per_atom": 3.1, "centre_eV": -1.36, "lower_mark_eV": -3.0, "upper_mark_eV": -0.3}, "Bi 6s": {"electrons_per_atom": 1.6, "centre_eV": -11.81, "lower_mark_eV": -12.0, "upper_mark_eV": -9.3}, "Bi 6p": {"electrons_per_atom": 3.6, "centre_eV": -3.67, "lower_mark_eV": -4.9, "upper_mark_eV": -1.4}}, "states_at_the_fermi_level_per_eV_per_atom": 1.12, "mean_states_per_eV_per_atom_in_ranges_from_the_fermi_level": {"−1.5 to 0 eV": 1.19, "−0.3 to 0 eV": 1.2, "0 to 0.3 eV": 0.85, "0 to 1.5 eV": 1.08}, "shares_at_the_fermi_level_percent": {"Zr 4d": 85, "Bi 6p": 2, "the rest": 12}, "states_at_the_fermi_level_per_eV_per_atom_of_its_element": {"Zr 4d": 1.07, "Bi 6s": 0.038, "Bi 6p": 0.25}}, "structure": {"cell": {"a": 9.897, "c": 4.291}, "sites": [["Zr", "8h", 0.3307, 0.3307, 0], ["Zr", "8i", 0.3351, 0, 0], ["Bi", "2a", 0, 0, 0]], "relaxed_in": "r²SCAN", "starting_structure": "a calculated one from the Alexandria database"}, "ground_state": {"method": "r²SCAN", "program": "our DFT code", "energy_above_hull_meV_per_atom": 41, "magnetic_order": "none"}, "notes_on_the_results": {"notes": ["Within 1.5 eV of the Fermi level the density of states, per eV and atom and averaged over about 0.1 eV, is highest (1.66) at −0.80 eV. It stays above half of that from −1.88 to +0.13 eV, which reaches beyond those 1.5 eV. Within 1.5 eV of the Fermi level it is lowest (0.67) at +1.10 eV."]}, "run_times": {"this_property": ["Our DFT code, r²SCAN single point with density of states (9 atoms, 9×9×9 k-mesh, 17×17×17 k-mesh for the density of states): 35 s on 16 vCPUs (AMD EPYC)."]}}